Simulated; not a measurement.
{"formula": "La2MnIn8", "space_group": "P4/mmm", "property": "electric field gradients and quadrupole couplings", "method": {"name": "r²SCAN", "program": "dft", "known_error": "In our tests on 74 crystals, none a known magnet or with a U, 83 quadrupole couplings lay typically 10% from the measured ones, but small ones can be far off, and in four salts with nearly degenerate d orbitals Fe's Mössbauer splittings were mostly 1.6 to 3 times too large."}, "notes": ["The gradients are for atoms at rest. Vzz is the tensor's principal value of largest size. A coupling is the size of eQVzz/h, for the isotope's tabulated quadrupole moment Q (Stone, IAEA, INDC(NDS)-0833, 2021). A site's number counts its element's sites in the structure's order.", "Spin–orbit coupling is left out, which can move the gradients at and beside In. In our tests it moved some heavy elements' by next to nothing, and Bi's in Bi₂Se₃ by over half.", "The gradients are those of the magnetic state, whose order, uneven filling of the orbitals or slight distortion can give a site a gradient or an asymmetry that the structure's symmetry forbids. Where it makes a site's atoms differ, the largest is given. An NQR line leaves out the hyperfine field of that order, which would split it.", "The remaining notes are on the crystal's structure and ground state.", "r²SCAN can give a metal moments that are too large, or that the real one lacks, and can choose the wrong order."], "caution": "Some of these results are doubtful; see the notes after them.", "values": {"sites": {"La": {"Vzz_1e21_V_per_m2": -0.95, "asymmetry": 0.0, "isotope": "139La", "quadrupole_coupling_size_MHz": 4.75, "highest_NQR_line_MHz": 1.02}, "Mn": {"Vzz_1e21_V_per_m2": -1.0, "asymmetry": 0.0, "isotope": "55Mn", "quadrupole_coupling_size_MHz": 7.94, "highest_NQR_line_MHz": 2.38}, "In1": {"Vzz_1e21_V_per_m2": 11.2, "asymmetry": 0.01, "Vzz_axis": "at right angles to c", "isotope": "115In", "quadrupole_coupling_size_MHz": 209, "highest_NQR_line_MHz": 34.8}, "In2": {"Vzz_1e21_V_per_m2": 10.3, "asymmetry": 0.0, "Vzz_axis": "along c", "isotope": "115In", "quadrupole_coupling_size_MHz": 193, "highest_NQR_line_MHz": 32.2}, "In3": {"Vzz_1e21_V_per_m2": 16.8, "asymmetry": 0.36, "Vzz_axis": "at right angles to c", "isotope": "115In", "quadrupole_coupling_size_MHz": 314, "highest_NQR_line_MHz": 51.9}}}, "structure": {"cell": {"a": 4.792, "c": 12.436}, "sites": [["La", "2g", 0, 0, 0.3077], ["Mn", "1a", 0, 0, 0], ["In", "2e", 0, 0.5, 0.5], ["In", "2h", 0.5, 0.5, 0.3092], ["In", "4i", 0, 0.5, 0.122]], "relaxed_in": "r²SCAN", "starting_structure": "a guess, made by putting other elements into a known structure and scaling its cell"}, "ground_state": {"method": "r²SCAN", "program": "dft", "energy_above_hull_meV_per_atom": 0, "magnetic_order": "antiferromagnetic"}, "notes_on_the_results": {"notes": ["By Löwdin's projections, In1's p orbital along the axis of Vzz holds 0.53 electrons, and the two across it 0.68 each on average; In2's p orbital along the axis of Vzz holds 0.55 electrons, and the two across it 0.68 each on average; In3's p orbital along the axis of Vzz holds 0.53 electrons, and the two across it 0.76 each on average. These counts move charge from anions to cations, so they compare only between sites with like neighbours, and to about 0.03 electron. In our tests such counts followed large changes of a gradient, but not always those of about 10%.", "At La and Mn, a coarser mesh of k-points may change the gradient by up to a quarter, or by 0.04 × 10²¹ V/m² where it is small."]}, "run_times": {"this_property": ["r²SCAN single point with electric field gradients, 2 runs (22 atoms, spin-polarised): 69 s (162 k-points) and 92 s (507 k-points) on 16 vCPUs (Intel Xeon).", "r²SCAN single point (22 atoms, 162 k-points, spin-polarised): 71 s on 16 vCPUs (Intel Xeon).", "Together these used 62 vCPU-minutes."]}}